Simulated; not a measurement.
{"formula": "SrLaAsTe", "space_group": "R3m", "property": "lattice thermal conductivity", "of": {"temperature_K": 300}, "method": {"name": "the phonons' Boltzmann equation with three-phonon, four-phonon and isotope scattering, and wave-like tunnelling between branches, on forces from r²SCAN+rVV10", "program": "The DFT code, phono3py 4.13 and FourPhonon 1.3, with our own scripts for the force constants", "known_error": "In our test of r²SCAN near 300 K on 44 crystals that are bonded in three dimensions, it lay typically 13% above single crystals' measured values and 50% above polycrystals', and one in ten was off by a factor of 2."}, "notes": ["The crystal is taken as perfectly ordered, and any mixing of its elements on one kind of site, as in a solid solution, would usually lower the conductivity, and greatly if their masses differ widely.", "The conductivity is a mean over directions, for the perfect lattice as it is at 0 K, whether or not that survives to this temperature.", "The force constants were fitted to the forces in 150 randomly displaced supercells, with Born charges found by perturbation theory with r²SCAN.", "The strongest bonds set the cubic forces' share, which says little of a loosely held atom.", "The carriers' medians are weighted by the heat that each mode carries, and that of the free path needn't be the product of the other two. These medians follow whichever modes still carry the heat, so more scattering can raise them.", "Branches are counted from the lowest at each wavevector.", "The phonons' mesh has 3,249 wavevectors, and a listed mode's share of the heat is that of all its equivalent wavevectors together. The modes nearest Γ also stand for the longer waves that the mesh misses, so their shares, and those of the lowest frequencies, depend on the mesh.", "Tunnelling between branches is in the conductivity, and is left out of the shares of the heat and of the medians.", "The grains' walls are taken to scatter every phonon. The values by axis within one grain include tunnelling.", "Wavevectors q are in the reciprocal axes of the conventional cell.", "The values leave out spin–orbit coupling.", "The remaining notes are on the crystal's structure and ground state.", "Without spin–orbit coupling, a narrow gap in r²SCAN+rVV10 of a compound of Sb, Te, Hg or Tl can be too wide as well as too narrow.", "With spin–orbit coupling a gap in r²SCAN+rVV10 is usually too narrow, so it needn't be nearer the real one than the gap without."], "values": {"conductivity_W_per_m_K": 6.7, "conductivity_by_axis_W_per_m_K": {"a": 6.9, "b": 6.9, "c": 6.2}, "isotopically_pure_conductivity_W_per_m_K": 6.8, "conductivity_in_100_nm_grains_W_per_m_K": 4.7, "conductivity_by_axis_within_one_100_nm_grain_W_per_m_K": {"a": 4.9, "b": 4.9, "c": 4.3}, "frequency_below_which_heat_is_carried_in_100_nm_grains_cm-1": {"50%": 66, "90%": 108}, "percent_of_heat_by_the_lowest_three_branches_in_100_nm_grains": 68, "lattice_thermal_diffusivity_mm2_per_s": 5.5, "isochoric_heat_capacity_MJ_per_m3_K": 1.22, "heat_carriers": {"median_free_path_nm": 32, "median_speed_km_per_s": 1.8, "median_lifetime_ps": 17, "percent_of_heat_capacity_that_carries_half_the_heat": 6.4}, "frequency_below_which_heat_is_carried_cm-1": {"50%": 61, "90%": 102}, "percent_of_heat_by_frequency_cm-1": {"0 to 20": 8, "20 to 40": 17, "40 to 60": 24, "60 to 80": 25, "80 to 100": 15, "100 to 120": 7, "over 120": 4}, "percent_of_heat_by_branch": {"1": 31, "2": 23, "3": 20, "4": 8, "5": 9, "6": 3, "7 to 12": 6}, "modes_that_carry_the_most_heat": [{"branch": 3, "at": "q = (0, 0, 1/3)", "equivalent_wavevectors": 2, "frequency_cm-1": 19, "speed_km_per_s": 3.8, "lifetime_ps": 140, "percent_of_heat": 1.3}, {"branch": 1, "at": "q = (1/19, 1/19, 0)", "equivalent_wavevectors": 6, "frequency_cm-1": 16, "speed_km_per_s": 2.0, "lifetime_ps": 240, "percent_of_heat": 1.2}, {"branch": 3, "at": "q = (1/19, 0, 0)", "equivalent_wavevectors": 6, "frequency_cm-1": 19, "speed_km_per_s": 4.2, "lifetime_ps": 42, "percent_of_heat": 1.1}, {"branch": 1, "at": "q = (0, 1/19, 1/3)", "equivalent_wavevectors": 6, "frequency_cm-1": 14, "speed_km_per_s": 2.2, "lifetime_ps": 150, "percent_of_heat": 1.1}, {"branch": 2, "at": "q = (1/19, 0, 1/3)", "equivalent_wavevectors": 6, "frequency_cm-1": 15, "speed_km_per_s": 2.3, "lifetime_ps": 130, "percent_of_heat": 1.0}, {"branch": 1, "at": "q = (1/19, 1/19, 2/3)", "equivalent_wavevectors": 12, "frequency_cm-1": 26, "speed_km_per_s": 1.9, "lifetime_ps": 130, "percent_of_heat": 1.0}, {"branch": 1, "at": "q = (1/19, 0, 1/3)", "equivalent_wavevectors": 6, "frequency_cm-1": 14, "speed_km_per_s": 2.1, "lifetime_ps": 100, "percent_of_heat": 0.6}, {"branch": 3, "at": "q = (0, 1/19, 1/3)", "equivalent_wavevectors": 6, "frequency_cm-1": 26, "speed_km_per_s": 3.9, "lifetime_ps": 27, "percent_of_heat": 0.6}], "heat_capacity_weighted_anharmonic_linewidth_percent_of_frequency": 0.63, "cubic_forces_at_classical_thermal_displacements_percent_of_harmonic": 18, "four_phonon_percent_of_heat_carrying_phonons_scattering": 11, "tunnelling_percent_of_conductivity": 1}, "structure": {"cell": {"a": 4.511, "c": 22.513}, "sites": [["Sr", "3a", 0, 0, 0], ["La", "3a", 0, 0, 0.4833], ["As", "3a", 0, 0, 0.7485], ["Te", "3a", 0, 0, 0.241]], "relaxed_in": "r²SCAN+rVV10", "starting_structure": "a calculated one from the Alexandria database"}, "ground_state": {"method": "r²SCAN+rVV10", "program": "dft", "energy_above_hull_meV_per_atom": 73, "magnetic_order": "none"}, "notes_on_the_results": {"notes": ["The conductivity would be 17% higher without four-phonon scattering, and 3% lower in the relaxation-time approximation.", "Our own correction for the longest sound waves, which phono3py's mesh samples poorly, gives 4% of the conductivity.", "By the fitted force constants, the lowest optical mode at Γ is 91 cm⁻¹, moving the atoms mostly perpendicular to c, with 49% of its kinetic energy on La, 32% on Te and 15% on Sr; and the lowest mode of the waves that double the cell, at q = (0, 0, 3/2), is 50 cm⁻¹, moving the atoms mostly perpendicular to c, with 60% of its kinetic energy on La, 20% on As and 17% on Te. A mode can be low because its atoms are heavy, so these shares needn't show which atom is held most loosely.", "A separate calculation of its harmonic spectrum, by frozen waves, found no imaginary mode at its own wavevectors."]}, "run_times": {"this_property": ["Drawing of randomly displaced supercells: 1 s on 4 vCPUs (AMD EPYC).", "r²SCAN+rVV10 single point, 78 runs: from 7 s (20 atoms, 16 k-points) to 25 s (32 atoms, 18 k-points) on 16 vCPUs (AMD EPYC), summing to 16 min.", "r²SCAN+rVV10 single point, 76 runs: from 11 s (16 atoms, 2×2×2 k-mesh) to 31 s (24 atoms, 2×2×2 k-mesh) on 4 vCPUs (AMD EPYC), summing to 27 min.", "r²SCAN DFPT permittivity and Born charges with their ground state (4 atoms, 196 k-points, further k-points of its own for the field's response): 63 s on 4 vCPUs (AMD EPYC).", "phono3py and FourPhonon, phonon Boltzmann transport with three-phonon scattering and randomly sampled four-phonon processes, after a fit of force constants to given forces (4 atoms, 3,249 three-phonon q-points): 2.1 min on 16 vCPUs (AMD EPYC).", "Together these used 6.7 vCPU-hours."]}}